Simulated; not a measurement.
{"formula": "SrPt2Al9", "space_group": "I4_1/amd", "property": "Bader charges", "method": {"name": "r²SCAN, with Bader's analysis of the density", "program": "our DFT code", "known_error": "In our tests on over 100 crystals, our DFT code's and VASP's mean charges of an element differed by 0.01 e in the median, and by about 0.3 e at most, in perchlorates, where our DFT code's match a calculation with all the electrons."}, "notes": ["Sites are numbered by element in the order of the structure's list, and are given only where an element's atoms differ by 0.05 e or more.", "A Bader charge is not an oxidation state: in a salt it's usually smaller, and in an alloy it also counts how the atoms share the space.", "Our own script averages the atoms' charges, and gives any maximum of the density on a bond between two like atoms of a non-metal or metalloid to those atoms.", "Electrons between the atoms, as in an electride, count as an atom's unless the density has a maximum there.", "The values leave out spin–orbit coupling."], "structure": {"origin_choice": 2, "cell": {"a": 10.733, "c": 7.194}, "sites": [["Sr", "4a", 0, 0.75, 0.125], ["Pt", "8d", 0, 0, 0.5], ["Al", "4b", 0, 0.25, 0.375], ["Al", "32i", 0.1225, 0.0479, 0.1837]], "relaxed_in": "r²SCAN", "starting_structure": "a calculated one from the Alexandria database"}, "values": {"mean_charges_e": {"Sr": 1.3, "Pt": -4.15, "Al": 0.78}, "charges_of_unlike_sites_e": {"Al1": 1.36, "Al2": 0.71}, "mean_basin_volumes_Å3": {"Sr": 18.5, "Pt": 35.0, "Al": 13.2}}, "ground_state": {"method": "r²SCAN", "program": "our DFT code", "energy_above_hull_meV_per_atom": 59, "magnetic_order": "none"}, "run_times": {"this_property": ["Our DFT code, r²SCAN single point with Bader charges (24 atoms, 256 k-points): 26 s on 16 vCPUs (AMD EPYC)."]}}